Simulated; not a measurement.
{"film": "amorphous Ga–Zn oxide (Ga:Zn = 5:1)", "defect": "one H in an oxygen vacancy", "method": "Plane-wave PAW DFT in VASP 6.6.1, with the potentials In_d, Ga_d_GW, Zn, O and H, at 450 eV, in a periodic amorphous cell of about 72 metal atoms, made self-consistent at the one k-point (¼, ¼, ¼). Each run begins with a rough one in PBEsol, which in a charged cell gives a BRMIX warning, as it starts from neutral atoms. Every run is a single point at a structure that r²SCAN relaxed in our DFT code, in a cell that a learned potential had quenched. A defect's structure is a minimum from a search about one site. It needn't be the lowest there, nor its charge the stable one. The cell has one defect for about 100 O, and a uniform background cancels any charge. Its O are matched to the perfect film's by the least movement, which also names any vacant site, and a distance from the defect is from the nearest of that site and its H. r²SCAN and LAK are meta-GGAs, and HSE06 is a screened hybrid. A hyperfine coupling, as ESR or ENDOR sees it, is between the cell's one unpaired electron and a nucleus, with the atoms at rest, scalar relativity and no spin–orbit coupling. It has an isotropic (Fermi contact) part and a dipolar one, and its principal values include both. The core's polarisation is included for O, and left out for the metals. The nuclear g-factors are 5.586 for ¹H, −0.758 for ¹⁷O, 1.231 for ¹¹⁵In, 1.344 for ⁶⁹Ga and 0.350 for ⁶⁷Zn, from PySCF's table. An atom's spin is that within its own sphere, so the atoms' spins add up to less than one, and H's small sphere holds only about 37% of a neutral H atom's. The spread is the share of the atoms over which the spin lies, by the participation ratio of their spins' sizes. The pattern's standard deviation is that in field of all the ESR lines together, resolved splittings included, from the couplings of all the cell's In, Ga and H, taken as those isotopes, over all directions, at a g of 2 and in a much greater field. It isn't one line's width, and where one nucleus gives most of it, ESR may see separate lines. In, Ga and Zn count as bonded to O within 2.65, 2.35 and 2.5 Å, and to H within 2.45, 2.2 and 2.25, and H to O within 1.3.", "film's_making": "The film is modelled by 8 cubic, periodic and stoichiometric cells of 174 atoms, with no surface and no hydrogen of their own. A learned potential cooled each from a melt, at 10 K/ps from 1,900 to 700 K, at no pressure. r²SCAN relaxed the cells to zero pressure, though a cube keeps a shear stress of about 1 GPa, and aged them: it put a vacancy (neutral, and +2) or a proton at each O, or a hydride beside each metal atom, relaxed, undid that and relaxed again, and kept any form that was over 0.04 eV lower with no O–O or metal–metal bond. A wider search can still find lower ones. A sputtered or ALD film isn't made so, and its structure may differ.", "known_errors": "Such a form is almost never the stable one, and many sites have none. Of about 2,100, 99% lay over the mean of the two neighbouring charges in HSE06, and a neutral H atom by 1.7 to 3.2 eV. In eight small radicals in r²SCAN, each element's largest principal values were on average within 3% of those of PySCF with all electrons. In another, whose spin lies in a p orbital of O, r²SCAN's isotropic part there was 50% too large, and HSE06's 4%. At a Zn with spin in its d shell, the core's term that is left out can exceed the isotropic coupling. In six defects' cells in r²SCAN, four k-points moved the largest isotropic coupling by at most 3%, though in three the gap closed, so a larger cell, which wasn't tried, might not hold the electron so. LAK's and HSE06's values are at r²SCAN's structure, and would differ at their own. No second code has repeated a film.", "lab_check": "Against the largest principal values at ten nuclei, of interstitial Zn in ZnSe, H in CaF₂, muonium in MgO and the radicals ZnH, GaO and InO, HSE06's median miss was 5%, with eight within 30%, which passes our bars of 15% and three quarters. r²SCAN's was 5%, and LAK's 6%. But the only Ga and In among them, in GaO and InO, were 46 and 68% too small in HSE06, 30 and 44% in r²SCAN, and 10 and 12% in LAK. We found no measured coupling of a vacancy, or in a film.", "series": "Hyperfine couplings: single H atoms in oxygen vacancies in amorphous Ga–Zn oxide (Ga:Zn = 5:1)", "cell": {"name": "cell 8, site 161", "atoms_with_no_defect": "Ga60 Zn12 O102", "side_Å": 12.8, "film's_density_g/cm³": 5.2}, "charge": "0", "hydrogen_is": "H on metal", "metals_about_the_vacant_site_in_the_perfect_film": "Ga2Zn", "atoms_within_4_Å_of_the_defect_or_described_below,_by_their_numbers_in_this_cell,_xyz_in_Å": "the vacant site: 2.10 -0.67 -0.31; H 173: 0.00 0.00 0.00; Ga 58: 0.10 1.60 0.20; Zn 71: -0.06 -1.17 -1.35; Ga 3: 3.12 0.44 0.76; Ga 38: 3.38 -2.16 -0.02; O 99: 1.95 1.73 0.16; O 148: -1.76 -0.38 -1.84; O 104: -0.77 1.95 1.78; O 127: 3.08 -2.85 -1.69; O 108: 0.38 -2.92 -0.67; O 101: -0.72 2.53 -1.19; O 137: 2.64 -0.09 2.48; O 129: 0.37 -2.15 1.92; O 152: 0.77 -0.43 -3.05; O 86: -2.09 -0.85 2.09; Ga 12: 2.06 -1.93 2.52; O 92: 2.96 -3.10 1.44; O 165: 4.69 1.06 0.13; O 151: 5.08 -1.63 0.12; Ga 9: -1.97 1.46 -2.04; Ga 13: 2.33 0.47 -3.43; O 100: 3.89 -0.47 -3.17; Ga 49: -2.19 0.98 2.43; Ga 32: 1.50 -3.91 -1.73; O 171: 2.35 2.22 -2.70; Zn 65: -3.76 -0.12 -0.32; Ga 2: 2.55 3.04 -1.06; Ga 54: 5.85 -0.12 -0.77; Ga 45: 4.52 -2.41 -2.84; Ga 33: -0.31 -3.79 0.98; Ga 5: -1.00 -2.02 3.21; Ga 18: 2.34 1.24 3.80", "about_this_form": ["A wider search in r²SCAN has since found a lower form at this site and charge."], "electrons": "one more than O²⁻, OH⁻, H⁻ and H₂ need", "spin's_spread": {"r²SCAN": 0.046, "LAK": 0.046, "HSE06": 0.042}, "atom_with_the_most_spin_in_its_sphere": {"r²SCAN": "Ga 3", "LAK": "Ga 3", "HSE06": "Ga 3"}, "nuclei,_which_are_any_H_and_the_atoms_with_the_most_spin_or_contact_density": [{"nucleus": "¹H of atom 173", "neighbours_(and_how_many_O_each_metal_has)": "Ga at 1.62 Å (3 O), Zn at 1.79 Å (3 O); nearest O at 2.58 and 2.61 Å", "spin_in_s,_p_and_d": {"r²SCAN": "0.002 0.000 0.000", "LAK": "0.002 0.000 0.000", "HSE06": "0.001 0.000 0.000"}, "isotropic_coupling_MHz": {"r²SCAN": 6.3, "LAK": 6.9, "HSE06": 5.1}, "principal_values_MHz": {"r²SCAN": [4.1, 5.0, 9.9], "LAK": [4.7, 5.6, 10.5], "HSE06": [2.8, 3.5, 9.1]}}, {"nucleus": "⁶⁹Ga of atom 3", "neighbours": "O at 1.81, 1.84 and 1.86 Å; nearest metal Ga at 2.73 Å", "from_the_defect_Å": 1.86, "in_the_perfect_film": "O at 1.83, 1.84, 1.84 and 1.87 Å; nearest metal Ga at 2.95 Å", "moved_from_there_Å": 0.33, "spin_in_s,_p_and_d": {"r²SCAN": "0.051 0.090 0.017", "LAK": "0.052 0.090 0.017", "HSE06": "0.053 0.094 0.019"}, "isotropic_coupling_MHz": {"r²SCAN": 959, "LAK": 958, "HSE06": 972}, "principal_values_MHz": {"r²SCAN": [894, 899, 1084], "LAK": [890, 894, 1091], "HSE06": [905, 909, 1101]}}, {"nucleus": "⁶⁹Ga of atom 38", "neighbours": "O at 1.79, 1.79 and 1.83 Å; nearest metal Ga at 2.73 Å", "from_the_defect_Å": 1.98, "in_the_perfect_film": "O at 1.81, 1.81, 1.83 and 1.86 Å; nearest metal Ga at 2.89 Å", "moved_from_there_Å": 0.19, "spin_in_s,_p_and_d": {"r²SCAN": "0.029 0.076 0.020", "LAK": "0.028 0.076 0.020", "HSE06": "0.030 0.081 0.021"}, "isotropic_coupling_MHz": {"r²SCAN": 515, "LAK": 495, "HSE06": 524}, "principal_values_MHz": {"r²SCAN": [456, 459, 630], "LAK": [433, 436, 617], "HSE06": [463, 466, 643]}}, {"nucleus": "¹⁷O of atom 151", "neighbours_(and_how_many_O_each_metal_has)": "Ga at 1.79 Å (3 O), Ga at 1.92 Å (5 O), Ga at 2.02 Å (5 O)", "from_the_defect_Å": 3.16, "in_the_perfect_film": "Ga at 1.81 Å (4 O), Ga at 1.89 Å (5 O), Ga at 2.04 Å (5 O)", "moved_from_there_Å": 0.13, "spin_in_s,_p_and_d": {"r²SCAN": "0.004 0.084 0.000", "LAK": "0.005 0.082 0.000", "HSE06": "0.004 0.080 0.000"}, "isotropic_coupling_MHz": {"r²SCAN": -34.9, "LAK": -39.1, "HSE06": -32.3}, "principal_values_MHz": {"r²SCAN": [-17.5, -18.1, -69.2], "LAK": [-23.0, -23.5, -70.9], "HSE06": [-15.4, -16.3, -65.3]}}, {"nucleus": "¹⁷O of atom 92", "neighbours_(and_how_many_O_each_metal_has)": "Ga at 1.79 Å (3 O), Ga at 1.82 Å (4 O), Zn at 2.08 Å (5 O)", "from_the_defect_Å": 3.11, "in_the_perfect_film": "Ga at 1.81 Å (4 O), Ga at 1.82 Å (4 O), Zn at 2.02 Å (4 O)", "moved_from_there_Å": 0.1, "spin_in_s,_p_and_d": {"r²SCAN": "0.001 0.062 0.000", "LAK": "0.002 0.063 0.000", "HSE06": "0.002 0.059 0.000"}, "isotropic_coupling_MHz": {"r²SCAN": -11.1, "HSE06": -8.7}, "principal_values_MHz": {"r²SCAN": [1.4, 1.8, -36.5], "LAK": [-1.4, -1.9, -38.1], "HSE06": [3.3, 3.8, -33.0]}}, {"nucleus": "⁶⁹Ga of atom 18", "neighbours": "O at 1.79, 1.83, 1.89 and 1.89 Å; nearest metal Ga at 3.00 Å", "from_the_defect_Å": 4.53, "in_the_perfect_film": "O at 1.79, 1.83, 1.87 and 1.89 Å; nearest metal Ga at 3.00 Å", "moved_from_there_Å": 0.09, "spin_in_s,_p_and_d": {"r²SCAN": "0.003 0.004 0.001", "LAK": "0.003 0.004 0.001", "HSE06": "0.003 0.004 0.001"}, "isotropic_coupling_MHz": {"r²SCAN": 57.8, "LAK": 53.5, "HSE06": 52.6}, "principal_values_MHz": {"r²SCAN": [54.0, 54.8, 64.7], "LAK": [49.6, 50.3, 60.7], "HSE06": [48.9, 49.5, 59.3]}}, {"nucleus": "⁶⁹Ga of atom 12", "neighbours": "O at 1.81, 1.82, 1.82 and 1.93 Å; nearest metal Ga at 2.87 Å", "from_the_defect_Å": 3.09, "in_the_perfect_film": "O at 1.81, 1.82, 1.85 and 1.92 Å; nearest metal Ga at 2.89 Å", "moved_from_there_Å": 0.1, "spin_in_s,_p_and_d": {"r²SCAN": "-0.002 -0.003 0.000", "LAK": "-0.002 -0.004 0.000", "HSE06": "-0.002 -0.003 0.000"}, "isotropic_coupling_MHz": {"r²SCAN": -33.8, "LAK": -35.8, "HSE06": -34.4}, "principal_values_MHz": {"r²SCAN": [-33.0, -33.6, -35.0], "LAK": [-34.7, -35.6, -37.1], "HSE06": [-33.4, -34.2, -35.6]}}], "ESR_pattern's_standard_deviation_mT": {"whole": {"r²SCAN": 43.8, "LAK": 43.5, "HSE06": 44.5}, "without_the_nucleus_that_adds_most": {"r²SCAN": 21.1, "LAK": 20.3, "HSE06": 21.4}}, "run_times": ["r²SCAN single point with spin, and hyperfine couplings, in VASP (174 atoms): 1,696 s on 16 vCPUs (AMD EPYC).", "LAK single point with spin, and hyperfine couplings, in VASP (174 atoms): 1,708 s on 16 vCPUs (Intel Xeon).", "HSE06 single point with spin, and hyperfine couplings, in VASP (174 atoms): 4,580 s on 32 vCPUs (AMD EPYC)."]}